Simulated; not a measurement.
{"formula": "Sr2NiIn2Sn4", "space_group": "I4/mmm", "property": "Bader charges", "method": {"name": "r²SCAN, with Bader's analysis of the density", "program": "our DFT code", "known_error": "In our tests on over 100 crystals, our DFT code's and VASP's mean charges of an element differed by 0.01 e in the median, and by about 0.3 e at most, in perchlorates, where our DFT code's match a calculation with all the electrons."}, "notes": ["A Bader charge is not an oxidation state: in a salt it's usually smaller, and in an alloy it also counts how the atoms share the space.", "Our own script averages the atoms' charges, and gives any maximum of the density on a bond between two like atoms of a non-metal or metalloid to those atoms.", "Electrons between the atoms, as in an electride, count as an atom's unless the density has a maximum there.", "The values leave out spin–orbit coupling."], "structure": {"cell": {"a": 6.987, "c": 9.628}, "sites": [["Sr", "4d", 0, 0.5, 0.25], ["Ni", "2a", 0, 0, 0], ["In", "4e", 0, 0, 0.2742], ["Sn", "8h", 0.2656, 0.2656, 0]], "relaxed_in": "r²SCAN", "starting_structure": "a calculated one from the Alexandria database"}, "values": {"mean_charges_e": {"Sr": 1.3, "Ni": -0.42, "In": -0.11, "Sn": -0.49}, "mean_basin_volumes_Å3": {"Sr": 19.7, "Ni": 16.2, "In": 27.1, "Sn": 31.3}}, "ground_state": {"method": "r²SCAN", "program": "our DFT code", "energy_above_hull_meV_per_atom": 113, "magnetic_order": "none"}, "run_times": {"this_property": ["Our DFT code, r²SCAN single point with Bader charges (9 atoms, 7×7×7 k-mesh): 38 s on 4 vCPUs (Intel Xeon)."]}}